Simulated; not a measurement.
{"material": "amorphous SiO₂/largely crystalline HfO₂ with an oxide layer of 75% V and 25% Lu", "family": "dipole layers between amorphous silica and largely crystalline hafnia", "design": {"dopant": "Lu", "codopant": "V", "share": 75}, "added_cations_1e14_per_cm2": {"Lu": 1.81, "V": 5.44}, "method": "Learned potentials made this structure. NEP89 quenched the two films, and PET-MAD relaxed them, and then, with every mass set to 25 u, melted the middle of the stack at 5000 K, held it at 3200 K for 4.5 ps, cooled it to 1400 K in 9 ps and then to 100 K, and relaxed it. r²SCAN at 500 eV (PAW, Γ point, dipole correction) then relaxed it for up to 12 steps, towards 0.12 eV/Å. Atoms tagged 0 stayed where the potentials put them, and those tagged 2 moved as one body. The undoped stacks' and crystalline oxides' values were calculated beforehand in the DFT code, with the same PAW files. A threshold shift is the vacuum step of a blank, which is the same stack with a layer of HfO₂, less this stack's.", "check_against_measurements": "This method missed its check: for six elements, differences between mean shifts were 0.32 V off, where 0.25 was allowed and predicting no change gives 0.44. That supports a large change's direction, and not its size. The other quantities are unchecked. No measured shift was compared for Lu. No measured shift was compared for V.", "limits": "There is no silicon channel, gate metal or fixed charge, and the layer was put at the interface by hand. The potentials have no explicit long-range electrostatics. PET-MAD's energies favour large dipoles more than r²SCAN's do, so it probably exaggerates differences between layers. The slab's free faces can set its gap. The melt's height is fixed by an assumed volume for each oxide, which the added thickness mostly repeats.", "note": "This is one small glass. Its step scatters from glass to glass by 0.6 to 1.2 V, depending on the layer, so only the mean of many is a prediction. A state's shares are as the DFT code divides it among the atoms, and another division would give other shares.", "zero_of_the_shifts": "The blank only adds HfO₂ to HfO₂, which should shift nothing, yet its vacuum step lies 0.26 ± 0.05 V from that of the stack with no layer, for an unknown cause. So the zero of these shifts is unsure by about that much, and those from the blank were mostly more negative than the measured ones. This layer's mean shift is negative from the blank and positive from the stack with no layer, so the calculation doesn't show which way it moves a threshold.", "threshold_shift_of_all_cells_V": {"mean": -0.112, "standard_error": 0.066, "cells": 127, "mean_from_the_stack_with_no_layer": 0.15}, "r2SCAN": {"vacuum_step_hafnia_less_silica_eV": -1.975, "slab_gap_eV": 2.985, "highest_filled_state_shares": {"O": 0.93, "Si": 0.0, "Hf": 0.05, "V": 0.02, "Lu": 0.0}, "lowest_empty_state_shares": {"O": 0.26, "Si": 0.0, "Hf": 0.02, "V": 0.72, "Lu": 0.01}, "threshold_shift_V": 0.184, "largest_force_left_eV_per_angstrom": 0.064, "dopants": {"Lu": {"effective_coordination_number": 6.59, "oxygen_bond_angstrom": 2.276, "share_of_its_oxygens_on_Si": 0.0, "share_of_its_oxygens_on_Hf": 0.77}, "V": {"effective_coordination_number": 3.81, "oxygen_bond_angstrom": 1.702, "share_of_its_oxygens_on_Si": 0.13, "share_of_its_oxygens_on_Hf": 0.61}}, "Si_O_Si_bridges": 46, "oxygens_on_one_Si": 4, "O_O_bonds": 0}, "structure_from_the_learned_potentials": {"cell_angstrom": [10.5, 10.5, 30.0], "elements": "O O Si O Si O Si O O O O Si O Si O O Si O O O O O O Si O O O O Si O O O Si Si Si O O Si O O Si O Si O O Si Si O O Si O Si Si O Si Si O O O O O O O O O O O Si O O Si Si Hf O O Hf O Hf Hf O O O O O O Hf O Hf O O O O O Hf Hf O Hf Hf O O Hf Hf O O Hf Hf Hf O O Hf O Hf O O O O O O Hf Hf O O O Hf O Hf O O O O O O O O O O O O Hf O O O Hf Hf O V O O O Lu Lu O O V V O O O V O O O O O O O V O V O", "tags": "11100011000100101010111111001111011110100100110001010000101110011011010122222211221222221121222212211121121121211122221212121121112111112112112111111111111111111111111111", "positions_angstrom": [[8.011, 3.329, 10.391], [3.579, 5.714, 9.914], [0.371, 6.252, 10.923], [10.055, 2.446, 9.096], [4.059, 4.326, 6.146], [10.076, 6.903, 7.938], [3.234, 6.206, 11.421], [5.961, 9.42, 19.787], [9.13, 8.247, 6.059], [6.52, 6.773, 7.901], [8.006, 0.011, 5.991], [4.284, 8.798, 10.708], [5.602, 4.932, 6.08], [1.937, 6.441, 5.838], [1.049, 7.334, 9.895], [5.473, 0.71, 6.729], [6.131, 5.738, 12.227], [7.048, 4.171, 8.133], [6.987, 7.128, 12.33], [9.766, 10.467, 7.844], [9.062, 0.523, 10.4], [5.519, 8.073, 9.967], [3.437, 9.551, 9.538], [3.188, 0.644, 9.506], [5.119, 3.561, 9.596], [9.689, 6.945, 11.796], [3.003, 5.303, 5.3], [2.064, 6.485, 7.464], [8.306, 0.294, 11.831], [6.631, 4.843, 13.452], [2.462, 3.43, 9.967], [9.148, 5.084, 15.26], [3.913, 1.186, 6.573], [8.274, 7.727, 11.542], [6.678, 4.045, 9.715], [4.783, 9.795, 11.894], [1.688, 5.765, 11.793], [9.46, 9.825, 6.354], [6.538, 5.311, 10.705], [7.665, 1.368, 8.186], [1.809, 9.397, 6.096], [8.072, 7.766, 9.913], [6.841, 5.403, 7.078], [6.835, 9.361, 8.105], [8.386, 9.217, 12.111], [9.638, 3.5, 10.259], [6.793, 7.977, 8.96], [0.389, 10.054, 5.57], [3.007, 0.001, 5.863], [5.239, 0.837, 11.668], [3.948, 2.685, 5.854], [3.675, 4.251, 9.238], [1.074, 7.456, 8.299], [0.328, 6.162, 5.533], [9.141, 1.09, 8.86], [9.542, 6.713, 6.411], [2.289, 2.343, 12.461], [3.537, 4.511, 7.627], [4.474, 1.247, 10.301], [4.809, 1.861, 12.831], [10.125, 5.04, 10.104], [3.166, 1.264, 8.018], [1.465, 8.93, 7.658], [0.137, 2.927, 11.414], [3.283, 7.807, 11.458], [2.218, 7.992, 5.334], [6.827, 0.882, 11.542], [3.419, 2.234, 13.566], [8.254, 5.712, 6.298], [1.804, 0.998, 10.281], [6.946, 0.243, 7.235], [1.646, 2.453, 11.006], [9.85, 8.793, 24.262], [2.847, 2.296, 22.694], [8.096, 4.7, 24.689], [8.099, 0.886, 23.174], [9.845, 2.298, 22.691], [4.598, 0.886, 23.177], [2.751, 7.512, 20.489], [6.429, 1.416, 18.851], [2.847, 7.544, 22.677], [1.099, 9.938, 24.694], [2.275, 6.82, 18.599], [8.102, 9.942, 24.695], [9.849, 5.016, 22.874], [6.349, 8.795, 24.266], [6.347, 10.271, 22.885], [1.1, 6.132, 23.157], [9.99, 9.811, 15.615], [3.233, 9.366, 19.784], [4.595, 9.941, 24.7], [0.866, 7.436, 16.12], [9.854, 7.544, 22.674], [2.849, 3.549, 24.275], [6.348, 3.552, 24.27], [8.096, 2.256, 24.646], [2.672, 2.615, 20.597], [9.847, 3.55, 24.273], [9.85, 10.27, 22.879], [8.17, 0.925, 16.497], [7.162, 4.823, 15.35], [2.805, 7.687, 16.758], [4.6, 2.254, 24.65], [3.051, 4.353, 19.921], [4.588, 0.259, 19.206], [1.099, 0.885, 23.173], [9.852, 2.04, 20.588], [8.04, 6.254, 21.03], [1.098, 7.496, 24.633], [6.492, 7.666, 20.6], [1.099, 4.694, 24.691], [7.901, 4.955, 19.036], [1.16, 6.235, 20.985], [9.667, 8.665, 18.223], [6.349, 5.017, 22.869], [8.101, 7.502, 24.628], [6.344, 2.297, 22.69], [2.85, 5.014, 22.877], [9.824, 7.418, 20.417], [8.099, 6.135, 23.155], [6.162, 4.258, 19.852], [4.6, 4.698, 24.691], [8.054, 1.052, 21.054], [2.848, 8.793, 24.265], [0.772, 3.407, 20.182], [1.338, 4.967, 18.96], [1.094, 2.251, 24.647], [0.906, 8.725, 20.465], [5.706, 0.508, 15.008], [6.64, 6.692, 15.949], [6.35, 7.547, 22.676], [1.162, 1.029, 21.102], [8.476, 3.389, 20.141], [4.612, 6.836, 20.955], [0.192, 4.077, 17.478], [1.356, 4.635, 15.163], [4.602, 7.501, 24.628], [2.789, 4.204, 17.329], [6.558, 2.525, 20.567], [2.848, 10.269, 22.881], [7.563, 4.04, 17.318], [8.305, 8.738, 20.496], [4.599, 6.133, 23.156], [1.318, 10.308, 19.321], [4.482, 0.727, 17.207], [0.1, 8.846, 16.75], [3.772, 8.988, 15.49], [3.583, 6.175, 15.688], [6.94, 6.826, 18.725], [6.349, 2.102, 16.756], [8.053, 10.159, 18.912], [3.061, 1.048, 14.642], [1.664, 9.506, 17.422], [6.275, 7.669, 17.298], [10.475, 4.102, 15.79], [10.18, 2.38, 15.233], [7.543, 2.722, 14.906], [4.492, 5.747, 12.349], [8.738, 1.497, 14.977], [3.515, 3.6, 14.366], [4.64, 7.864, 17.708], [4.631, 1.5, 20.889], [8.807, 0.924, 13.262], [2.721, 1.319, 19.066], [6.981, 9.157, 17.217], [5.277, 3.997, 16.16], [3.581, 4.493, 15.904], [9.833, 5.88, 19.11], [4.225, 0.119, 15.567], [10.004, 0.742, 19.066]]}, "structure_after_r2SCAN": {"cell_angstrom": [10.5, 10.5, 30.0], "elements": "O O Si O Si O Si O O O O Si O Si O O Si O O O O O O Si O O O O Si O O O Si Si Si O O Si O O Si O Si O O Si Si O O Si O Si Si O Si Si O O O O O O O O O O O Si O O Si Si Hf O O Hf O Hf Hf O O O O O O Hf O Hf O O O O O Hf Hf O Hf Hf O O Hf Hf O O Hf Hf Hf O O Hf O Hf O O O O O O Hf Hf O O O Hf O Hf O O O O O O O O O O O O Hf O O O Hf Hf O V O O O Lu Lu O O V V O O O V O O O O O O O V O V O", "tags": "11100011000100101010111111001111011110100100110001010000101110011011010122222211221222221121222212211121121121211122221212121121112111112112112111111111111111111111111111", "positions_angstrom": [[8.058, 3.342, 10.403], [3.618, 5.775, 9.895], [0.42, 6.236, 10.915], [10.055, 2.446, 9.096], [4.059, 4.326, 6.146], [10.076, 6.903, 7.938], [3.288, 6.223, 11.42], [6.662, 9.345, 19.688], [9.13, 8.247, 6.059], [6.52, 6.773, 7.901], [8.006, 0.011, 5.991], [4.301, 8.805, 10.707], [5.602, 4.932, 6.08], [1.937, 6.441, 5.838], [1.066, 7.341, 9.896], [5.473, 0.71, 6.729], [6.202, 5.781, 12.217], [7.048, 4.171, 8.133], [7.003, 7.202, 12.308], [9.766, 10.467, 7.844], [9.17, 0.441, 10.341], [5.524, 8.066, 9.968], [3.434, 9.542, 9.548], [3.305, 0.648, 9.498], [5.149, 3.619, 9.646], [9.702, 6.871, 11.781], [3.003, 5.303, 5.3], [2.064, 6.485, 7.464], [8.475, 0.228, 11.776], [6.779, 4.928, 13.439], [2.512, 3.489, 9.986], [9.604, 5.237, 15.019], [3.913, 1.186, 6.573], [8.328, 7.718, 11.526], [6.723, 4.069, 9.726], [4.826, 9.835, 11.859], [1.744, 5.767, 11.781], [9.46, 9.825, 6.354], [6.632, 5.352, 10.699], [7.665, 1.368, 8.186], [1.809, 9.397, 6.096], [8.088, 7.798, 9.907], [6.841, 5.403, 7.078], [6.835, 9.361, 8.105], [8.556, 9.179, 12.139], [9.695, 3.492, 10.269], [6.793, 7.977, 8.96], [0.389, 10.054, 5.57], [3.007, 0.001, 5.863], [5.4, 0.813, 11.531], [3.948, 2.685, 5.854], [3.714, 4.302, 9.24], [1.074, 7.456, 8.299], [0.328, 6.162, 5.533], [9.141, 1.09, 8.86], [9.542, 6.713, 6.411], [2.4, 2.53, 12.552], [3.537, 4.511, 7.627], [4.74, 1.155, 10.09], [4.942, 1.946, 12.569], [10.207, 5.015, 10.084], [3.166, 1.264, 8.018], [1.465, 8.93, 7.658], [0.216, 2.918, 11.412], [3.33, 7.822, 11.506], [2.218, 7.992, 5.334], [6.988, 0.797, 11.552], [3.67, 2.301, 13.479], [8.254, 5.712, 6.298], [2.03, 1.055, 10.421], [6.946, 0.243, 7.235], [1.764, 2.522, 11.074], [10.568, 8.725, 24.103], [3.564, 2.228, 22.534], [8.813, 4.632, 24.53], [8.816, 0.818, 23.015], [10.562, 2.23, 22.532], [5.315, 0.818, 23.018], [3.456, 7.418, 20.336], [7.134, 1.333, 18.665], [3.564, 7.475, 22.518], [1.816, 9.87, 24.535], [3.032, 6.744, 18.446], [8.819, 9.874, 24.536], [10.566, 4.948, 22.715], [7.066, 8.726, 24.107], [7.064, 10.202, 22.726], [1.817, 6.063, 22.998], [10.483, 9.474, 15.636], [3.936, 9.289, 19.669], [5.312, 9.873, 24.541], [1.549, 7.28, 16.111], [10.571, 7.476, 22.515], [3.566, 3.481, 24.116], [7.065, 3.484, 24.111], [8.813, 2.188, 24.487], [3.39, 2.549, 20.409], [10.564, 3.482, 24.114], [10.567, 10.202, 22.72], [8.812, 0.984, 16.078], [7.654, 4.917, 15.214], [3.484, 7.695, 16.617], [5.317, 2.186, 24.491], [3.74, 4.273, 19.71], [5.285, 0.154, 19.021], [1.816, 0.817, 23.014], [10.566, 1.989, 20.42], [8.739, 6.156, 20.858], [1.815, 7.427, 24.474], [7.183, 7.57, 20.462], [1.816, 4.626, 24.532], [8.58, 4.898, 18.856], [1.856, 6.159, 20.827], [10.35, 8.497, 18.306], [7.066, 4.949, 22.71], [8.818, 7.433, 24.469], [7.061, 2.228, 22.531], [3.567, 4.946, 22.718], [10.53, 7.359, 20.263], [8.816, 6.066, 22.996], [6.869, 4.2, 19.73], [5.317, 4.63, 24.532], [8.765, 0.983, 20.894], [3.565, 8.724, 24.106], [1.477, 3.313, 19.912], [1.998, 4.899, 18.724], [1.811, 2.183, 24.488], [1.639, 8.65, 20.382], [6.166, 0.595, 14.72], [7.165, 6.802, 15.818], [7.068, 7.479, 22.517], [1.874, 0.981, 20.949], [9.172, 3.267, 19.85], [5.317, 6.739, 20.823], [0.74, 4.168, 17.198], [1.832, 4.858, 14.87], [5.319, 7.432, 24.469], [3.296, 4.111, 17.128], [7.258, 2.446, 20.384], [3.565, 10.2, 22.722], [8.156, 4.051, 17.119], [8.974, 8.649, 20.492], [5.316, 6.065, 22.997], [2.028, 10.223, 19.217], [5.153, 0.694, 17.025], [0.717, 8.637, 16.764], [4.302, 9.04, 15.282], [4.284, 6.166, 15.622], [7.561, 6.777, 18.553], [6.977, 2.058, 16.568], [8.753, 10.079, 18.944], [3.467, 1.123, 14.602], [2.279, 9.425, 17.319], [6.937, 7.76, 17.195], [10.993, 4.283, 15.513], [10.705, 2.59, 14.848], [7.98, 2.869, 14.651], [4.564, 5.742, 12.321], [9.24, 1.729, 14.637], [3.985, 3.644, 14.284], [5.304, 8.125, 17.555], [5.345, 1.422, 20.7], [9.178, 0.956, 13.05], [3.429, 1.222, 18.907], [7.785, 9.174, 17.138], [5.844, 3.939, 16.105], [4.209, 4.476, 15.795], [10.519, 5.802, 18.972], [4.737, 0.175, 15.382], [10.703, 0.647, 18.947]]}, "run_times": ["melt and quench of 2 cells with the learned potential PET-MAD, 64 runs (170 atoms): 2,165 to 5,495 s each on 4 vCPUs (AMD EPYC, Intel Xeon).", "r²SCAN relaxation, 128 runs (170 atoms): 115 to 897 s each on 16 vCPUs (AMD EPYC, Intel Xeon).", "HSE06 single point, 4 runs (170 atoms): 672 to 1,406 s each on 16 vCPUs (AMD EPYC, Intel Xeon)."]}